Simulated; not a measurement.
{"formula": "LuIr", "space_group": "Pm-3m", "property": "formation and cohesive energy", "units": {"formation energy": "eV per atom", "cohesive energy": "eV per atom"}, "notes": ["The measured volume is a single paper's, mostly at room temperature, and other papers' can differ from it by 1 or 2%.", "These energies are for 0 K, without zero-point motion, and without spin–orbit coupling unless their method names it.", "The starting structure is a measured one from the Crystallography Open Database, with 2 atoms in the primitive cell.", "Each ground state has the lowest of a few collinear magnetic orders, which needn't be the real crystal's.", "A method without structure_from relaxed the crystal itself. Its time sums all of its runs on this crystal, with any search of magnetic orders. A method with structure_from starts from that ground state, whose runs its time leaves out, and so does one with relaxed_again_from, which then relaxes the crystal by its own method. Runs on elements and free atoms, which many crystals share, are mostly left out too. Machines differ, so like runs' times can differ severalfold. K-points are counted before symmetry."], "calculated": {"learned potentials": [{"method": "MACE-MPA-0 (a learned potential that was trained on PBE), at its own relaxed structure and not DFT's", "program": "UPET 0.3.1; MACE 0.3.16; ASE 3.30", "values": {"formation energy": -0.972}, "vCPU_hours": 0.38, "longest_run": "The learned potentials MACE-MPA-0, PET-MAD, PET-OMat and PET-OMATPES, relaxation in each (36 atoms): 47 s on 4 vCPUs (AMD EPYC)", "time_is_shared_with": ["PET-MAD", "PET-OMATPES", "PET-OMat"]}, {"method": "PET-MAD (a learned potential that was trained on r²SCAN), at its own relaxed structure and not DFT's", "program": "UPET 0.3.1; MACE 0.3.16; ASE 3.30", "values": {"formation energy": -0.984}, "vCPU_hours": 0.38, "longest_run": "The learned potentials MACE-MPA-0, PET-MAD, PET-OMat and PET-OMATPES, relaxation in each (36 atoms): 47 s on 4 vCPUs (AMD EPYC)", "time_is_shared_with": ["PET-OMATPES", "PET-OMat", "MACE-MPA-0"]}, {"method": "PET-OMat (a learned potential that was trained on PBE), at its own relaxed structure and not DFT's", "program": "UPET 0.3.1; MACE 0.3.16; ASE 3.30", "values": {"formation energy": -0.967}, "vCPU_hours": 0.38, "longest_run": "The learned potentials MACE-MPA-0, PET-MAD, PET-OMat and PET-OMATPES, relaxation in each (36 atoms): 47 s on 4 vCPUs (AMD EPYC)", "time_is_shared_with": ["PET-MAD", "PET-OMATPES", "MACE-MPA-0"]}, {"method": "PET-OMATPES (a learned potential that was trained on r²SCAN), at its own relaxed structure and not DFT's", "program": "UPET 0.3.1; MACE 0.3.16; ASE 3.30", "values": {"formation energy": -1.118}, "vCPU_hours": 0.38, "longest_run": "The learned potentials MACE-MPA-0, PET-MAD, PET-OMat and PET-OMATPES, relaxation in each (36 atoms): 47 s on 4 vCPUs (AMD EPYC)", "time_is_shared_with": ["PET-MAD", "PET-OMat", "MACE-MPA-0"]}], "the local density approximation": [{"method": "LDA", "program": "our DFT code", "notes": ["Its PAW files were made for PBE, and in tests two programs' LDA formation energies typically differed by 0.01 eV per atom, and by 0.02 in oxides."], "values": {"formation energy": -0.917}, "volume_above_measured_percent": -4.5, "magnetic_order": "none", "vCPU_hours": 0.04, "longest_run": "Our DFT code, LDA relaxation (2 atoms, 5,488 k-points, 4 steps): 15 s on 4 vCPUs (AMD EPYC)"}], "GGAs": [{"method": "AM05", "program": "VASP 6.6.1", "values": {"formation energy": -0.819}, "volume_above_measured_percent": -1.8, "magnetic_order": "none"}, {"method": "BLYP", "program": "our DFT code", "values": {"formation energy": -1.054}, "volume_above_measured_percent": 7.3, "magnetic_order": "none", "vCPU_hours": 0.12, "longest_run": "Our DFT code, BLYP relaxation (2 atoms, 2,916 k-points, spin-polarised, 6 steps): 41 s on 4 vCPUs (AMD EPYC)"}, {"method": "PBE", "program": "VASP 6.6.1", "values": {"formation energy": -0.882}, "volume_above_measured_percent": 2.9, "magnetic_order": "none"}, {"method": "PBE", "program": "our DFT code", "values": {"formation energy": -0.889}, "volume_above_measured_percent": 2.5, "magnetic_order": "none", "vCPU_hours": 0.1, "longest_run": "Our DFT code, PBE relaxation (2 atoms, 2,916 k-points, spin-polarised, 5 steps): 34 s on 4 vCPUs (Intel Xeon)"}, {"method": "PBEsol", "program": "our DFT code", "values": {"formation energy": -0.874}, "volume_above_measured_percent": -1.8, "magnetic_order": "none", "vCPU_hours": 0.091, "longest_run": "Our DFT code, PBEsol relaxation (2 atoms, 2,916 k-points, spin-polarised, 5 steps): 27 s on 4 vCPUs (Intel Xeon)"}, {"method": "PBEsol", "program": "VASP 6.6.1", "values": {"formation energy": -0.861}, "volume_above_measured_percent": -1.5, "magnetic_order": "none"}, {"method": "revPBE", "program": "our DFT code", "values": {"formation energy": -0.875}, "volume_above_measured_percent": 4.3, "magnetic_order": "none", "vCPU_hours": 0.11, "longest_run": "Our DFT code, revPBE relaxation (2 atoms, 2,916 k-points, spin-polarised, 6 steps): 37 s on 4 vCPUs (Intel Xeon)"}, {"method": "RPBE", "program": "our DFT code", "values": {"formation energy": -0.871}, "volume_above_measured_percent": 5.0, "magnetic_order": "none", "vCPU_hours": 0.11, "longest_run": "Our DFT code, RPBE relaxation (2 atoms, 2,916 k-points, spin-polarised, 6 steps): 37 s on 4 vCPUs (Intel Xeon)"}], "GGAs with dispersion forces": [{"method": "BEEF-vdW", "program": "VASP 6.6.1", "values": {"formation energy": -0.915}, "volume_above_measured_percent": 3.7, "magnetic_order": "none"}, {"method": "optB86b-vdW", "program": "VASP 6.6.1", "values": {"formation energy": -0.932}, "volume_above_measured_percent": 0.0, "magnetic_order": "none"}, {"method": "optB88-vdW", "program": "VASP 6.6.1", "values": {"formation energy": -1.005}, "volume_above_measured_percent": 1.8, "magnetic_order": "none"}, {"method": "PBE+D3", "program": "our DFT code", "values": {"formation energy": -0.9}, "volume_above_measured_percent": -0.8, "magnetic_order": "none", "vCPU_hours": 0.076, "longest_run": "Our DFT code, PBE+D3 relaxation (2 atoms, 2,916 k-points, spin-polarised, 4 steps): 23 s on 4 vCPUs (AMD EPYC)"}, {"method": "rev-vdW-DF2", "program": "VASP 6.6.1", "values": {"formation energy": -0.923}, "volume_above_measured_percent": 0.4, "magnetic_order": "none"}, {"method": "revPBE+D3", "program": "our DFT code", "values": {"formation energy": -0.885}, "volume_above_measured_percent": -1.9, "magnetic_order": "none", "vCPU_hours": 0.084, "longest_run": "Our DFT code, revPBE+D3 relaxation (2 atoms, 2,916 k-points, spin-polarised, 5 steps): 31 s on 4 vCPUs (Intel Xeon)"}, {"method": "rVV10", "program": "VASP 6.6.1", "values": {"formation energy": -0.942}, "volume_above_measured_percent": 4.8, "magnetic_order": "none"}, {"method": "vdW-DF-cx", "program": "VASP 6.6.1", "values": {"formation energy": -0.909}, "volume_above_measured_percent": -1.4, "magnetic_order": "none"}, {"method": "vdW-DF2", "program": "VASP 6.6.1", "values": {"formation energy": -1.061}, "volume_above_measured_percent": 10.6, "magnetic_order": "none"}, {"method": "vdW-DF3-opt2", "program": "VASP 6.6.1", "values": {"formation energy": -0.921}, "volume_above_measured_percent": 0.0, "magnetic_order": "none"}, {"method": "BEEF-vdW, with its ensemble's spread", "program": "VASP 6.6.1", "relaxed_again_from": "r²SCAN", "uncertainty_of_the_calculation": {"formation energy": 0.17}, "values": {"formation energy": -0.915}}], "meta-GGAs": [{"method": "LAK", "program": "VASP 6.6.1", "notes": ["Its formation energy is from hcp Lu (space group P6_3/mmc, ferromagnetic in LAK, unlike the real metal) and fcc Ir (space group Fm-3m)."], "values": {"formation energy": -1.048}, "volume_above_measured_percent": 4.9, "magnetic_order": "antiferromagnetic"}, {"method": "MS2", "program": "VASP 6.6.1", "values": {"formation energy": -0.827}, "volume_above_measured_percent": -1.3, "magnetic_order": "none"}, {"method": "OFR2", "program": "VASP 6.6.1", "notes": ["In our tests this functional took one or more elements, which it isn't run on, to energies that seem too low by over 0.1 eV per atom. A compound could do the same."], "values": {"formation energy": -0.951}, "volume_above_measured_percent": -1.2, "magnetic_order": "none"}, {"method": "r²SCAN", "program": "our DFT code", "notes": ["Its formation energy is from hcp Lu (space group P6_3/mmc, ferromagnetic in r²SCAN, unlike the real metal; the moments lower it by about 25 meV per atom) and fcc Ir (space group Fm-3m)."], "values": {"formation energy": -1.013, "cohesive energy": 6.74}, "volume_above_measured_percent": 0.3, "magnetic_order": "none", "vCPU_hours": 0.38, "longest_run": "Our DFT code, r²SCAN relaxation (2 atoms, 5,488 k-points, spin-polarised, 4 steps): 2.9 min on 4 vCPUs (AMD EPYC 7R43)"}, {"method": "r²SCAN", "program": "VASP 6.6.1", "notes": ["Its formation energy is from hcp Lu (space group P6_3/mmc, ferromagnetic in r²SCAN, unlike the real metal; the moments lower it by about 25 meV per atom) and fcc Ir (space group Fm-3m)."], "values": {"formation energy": -0.99, "cohesive energy": 6.69}, "volume_above_measured_percent": 0.8, "magnetic_order": "ferromagnetic, too faint to trust"}, {"method": "r²SCAN", "program": "ABINIT 10.8.3", "values": {"formation energy": -0.976}, "volume_above_measured_percent": 1.4, "magnetic_order": "none"}, {"method": "r²SCAN+D3", "program": "our DFT code", "notes": ["Its formation energy is from hcp Lu (space group P6_3/mmc, ferromagnetic in r²SCAN+D3, unlike the real metal; the moments lower it by about 25 meV per atom) and fcc Ir (space group Fm-3m)."], "values": {"formation energy": -1.021}, "volume_above_measured_percent": -1.1, "magnetic_order": "none", "vCPU_hours": 0.35, "longest_run": "Our DFT code, r²SCAN+D3 relaxation (2 atoms, 5,488 k-points, spin-polarised, 4 steps): 79 s on 4 vCPUs (AMD EPYC)"}, {"method": "r²SCAN+D4", "program": "our DFT code", "notes": ["Its formation energy is from hcp Lu (space group P6_3/mmc, ferromagnetic in r²SCAN+D4, unlike the real metal; the moments lower it by about 25 meV per atom) and fcc Ir (space group Fm-3m)."], "values": {"formation energy": -1.016}, "volume_above_measured_percent": -0.7, "magnetic_order": "none", "vCPU_hours": 0.34, "longest_run": "Our DFT code, r²SCAN+D4 relaxation (2 atoms, 5,488 k-points, spin-polarised, 4 steps): 1.7 min on 4 vCPUs (Intel Xeon)"}, {"method": "r²SCAN+rVV10", "program": "our DFT code", "notes": ["Its formation energy is from hcp Lu (space group P6_3/mmc, ferromagnetic in r²SCAN+rVV10, unlike the real metal; the moments lower it by about 25 meV per atom) and fcc Ir (space group Fm-3m)."], "values": {"formation energy": -1.01, "cohesive energy": 7.1}, "volume_above_measured_percent": -1.0, "magnetic_order": "none", "vCPU_hours": 0.38, "longest_run": "Our DFT code, r²SCAN+rVV10 relaxation (2 atoms, 2,916 k-points, spin-polarised, 5 steps): 71 s on 4 vCPUs (Intel Xeon)"}, {"method": "SCAN", "program": "VASP 6.6.1", "notes": ["Its formation energy is from hcp Lu (space group P6_3/mmc, ferromagnetic in SCAN, unlike the real metal) and fcc Ir (space group Fm-3m)."], "values": {"formation energy": -1.088}, "volume_above_measured_percent": -1.7, "magnetic_order": "none"}, {"method": "r²SCAN+rVV10, corrected for spin–orbit coupling", "program": "our DFT code", "structure_from": "r²SCAN+rVV10", "spin_orbit_shift_from": {"formation energy": "r²SCAN+rVV10+SOC in our DFT code", "cohesive energy": "r²SCAN+rVV10+SOC in our DFT code"}, "notes": ["Its formation energy is from hcp Lu (space group P6_3/mmc, ferromagnetic in r²SCAN+rVV10, unlike the real metal; the moments lower it by about 25 meV per atom) and fcc Ir (space group Fm-3m)."], "values": {"formation energy": -1.004, "cohesive energy": 6.66}, "vCPU_hours": 0.029, "longest_run": "Our DFT code, r²SCAN+rVV10+SOC single point with density of states (2 atoms, 3,456 k-points): 26 s on 4 vCPUs (AMD EPYC)"}, {"method": "r²SCAN, corrected for spin–orbit coupling", "program": "our DFT code", "structure_from": "r²SCAN", "spin_orbit_shift_from": {"formation energy": "r²SCAN+SOC in our DFT code", "cohesive energy": "r²SCAN+SOC in our DFT code"}, "notes": ["Its formation energy is from hcp Lu (space group P6_3/mmc, ferromagnetic in r²SCAN, unlike the real metal; the moments lower it by about 25 meV per atom) and fcc Ir (space group Fm-3m)."], "values": {"formation energy": -1.007, "cohesive energy": 6.29}, "vCPU_hours": 0.03, "longest_run": "Our DFT code, r²SCAN+SOC single point with density of states (2 atoms, 3,456 k-points): 27 s on 4 vCPUs (AMD EPYC)"}], "hybrid functionals": [{"method": "B3LYP", "program": "our DFT code", "notes": ["Its formation energy is from hcp Lu (space group P6_3/mmc, ferromagnetic in the lowest state that our search found in B3LYP, unlike the real metal) and fcc Ir (space group Fm-3m)."], "values": {"formation energy": -1.191}, "volume_above_measured_percent": 5.0, "magnetic_order": "ferromagnetic", "vCPU_hours": 4.2, "longest_run": "Our DFT code, B3LYP relaxation (2 atoms, 1,372 k-points, spin-polarised, 5 steps): 7.0 min on 16 vCPUs (AMD EPYC)"}, {"method": "HSE06", "program": "VASP 6.6.1", "notes": ["Its formation energy is from hcp Lu (space group P6_3/mmc, ferromagnetic in the lowest state that our search found in HSE06, unlike the real metal; the moments lower it by about 45 meV per atom) and fcc Ir (space group Fm-3m)."], "values": {"formation energy": -1.01}, "volume_above_measured_percent": 1.4, "magnetic_order": "none"}, {"method": "HSE06+D3", "program": "our DFT code", "notes": ["Its formation energy is from hcp Lu (space group P6_3/mmc, ferromagnetic in the lowest state that our search found in HSE06+D3, unlike the real metal; the moments lower it by about 45 meV per atom) and fcc Ir (space group Fm-3m)."], "values": {"formation energy": -1.057}, "volume_above_measured_percent": -3.5, "magnetic_order": "none", "vCPU_hours": 7.2, "longest_run": "Our DFT code, HSE06+D3 relaxation (2 atoms, 1,372 k-points, spin-polarised, 5 steps): 14 min on 16 vCPUs (Intel Xeon)"}, {"method": "HSEsol", "program": "our DFT code", "notes": ["Its formation energy is from hcp Lu (space group P6_3/mmc, ferromagnetic in the lowest state that our search found in HSEsol, unlike the real metal) and fcc Ir (space group Fm-3m)."], "values": {"formation energy": -1.02}, "volume_above_measured_percent": -1.8, "magnetic_order": "none", "vCPU_hours": 2.9, "longest_run": "Our DFT code, HSEsol relaxation (2 atoms, 1,372 k-points, spin-polarised, 5 steps): 5.4 min on 16 vCPUs (AMD EPYC)"}, {"method": "PBE0", "program": "our DFT code", "notes": ["Its formation energy is from hcp Lu (space group P6_3/mmc, ferromagnetic in the lowest state that our search found in PBE0, unlike the real metal) and fcc Ir (space group Fm-3m)."], "values": {"formation energy": -1.037}, "volume_above_measured_percent": 1.0, "magnetic_order": "none", "vCPU_hours": 2.0, "longest_run": "Our DFT code, r²SCAN relaxation (2 atoms, 5,488 k-points, spin-polarised, 4 steps): 2.9 min on 4 vCPUs (AMD EPYC 7R43)"}, {"method": "r²SCAN0", "program": "our DFT code", "notes": ["Its formation energy is from hcp Lu (space group P6_3/mmc, ferromagnetic in the lowest state that our search found in r²SCAN0, unlike the real metal) and fcc Ir (space group Fm-3m)."], "values": {"formation energy": -1.138}, "volume_above_measured_percent": 0.1, "magnetic_order": "ferromagnetic", "vCPU_hours": 2.5, "longest_run": "Our DFT code, r²SCAN0 relaxation (2 atoms, 1,372 k-points, spin-polarised, 4 steps): 3.3 min on 16 vCPUs (AMD EPYC)"}, {"method": "r²SCANh", "program": "our DFT code", "values": {"formation energy": -1.061}, "volume_above_measured_percent": 0.3, "magnetic_order": "ferromagnetic", "vCPU_hours": 2.0, "longest_run": "Our DFT code, r²SCAN relaxation (2 atoms, 5,488 k-points, spin-polarised, 4 steps): 2.9 min on 4 vCPUs (AMD EPYC 7R43)", "notes_on_the_results": {"notes": ["Its formation energy is from hcp Lu (space group P6_3/mmc, ferromagnetic in the lowest state that our search found in r²SCANh, unlike the real metal) and fcc Ir (space group Fm-3m)."]}}, {"method": "HSE06, corrected for spin–orbit coupling", "program": "our DFT code", "structure_from": "HSE06", "spin_orbit_shift_from": {"formation energy": "r²SCAN+SOC in our DFT code"}, "notes": ["Its formation energy is from hcp Lu (space group P6_3/mmc, ferromagnetic in the lowest state that our search found in HSE06, unlike the real metal; the moments lower it by about 45 meV per atom) and fcc Ir (space group Fm-3m)."], "values": {"formation energy": -1.002}, "vCPU_hours": 0.031, "longest_run": "Our DFT code, r²SCAN+SOC single point with density of states (2 atoms, 3,456 k-points): 28 s on 4 vCPUs (AMD EPYC)"}], "the RPA": [{"method": "RPA", "program": "VASP 6.6.1", "structure_from": "r²SCAN", "uncertainty_of_the_calculation": {"formation energy": 0.21, "cohesive energy": 0.28}, "notes": ["The RPA's orbitals, r²SCAN's and not PBEsol's, were chosen here partly because they matched measured energies and volumes slightly better, in tests that may have included this crystal."], "values": {"formation energy": -0.9, "cohesive energy": 6.55}}]}, "without_a_value": [{"methods": ["revTPSS in VASP"], "why": "Our set-up doesn't run it."}, {"methods": ["r²SCAN-L in VASP"], "why": "Our set-up doesn't run it."}, {"methods": ["AFQMC on cohesion, on r²SCAN in our DFT code"], "why": "Our set-up doesn't run it: This set-up of AFQMC has no energy for a free atom of Lu."}, {"methods": ["diffusion Monte Carlo on cohesion, on r²SCAN in our DFT code"], "why": "Our set-up doesn't run it: This tool has no energy for a free atom of Lu."}]}